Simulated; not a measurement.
{"formula": "RbSn3As3", "space_group": "Pnma", "property": "spin–orbit splittings at the band edges", "method": {"name": "r²SCAN with spin–orbit coupling", "program": "dft", "known_error": "In our tests on 11 semiconductors with no atom heavier than tellurium, r²SCAN's split-off energies were typically 5% under the measured ones (in Carrier and Wei, arXiv:cond-mat/0403409), while its gaps are usually too narrow, and its spin splittings have had only one test against measurement (Sakano et al., arXiv:1205.3005)."}, "notes": ["The bands, and so the gap, were made self-consistent with spin–orbit coupling, with no atom moved.", "The crystal has an inversion, which with time reversal keeps every level twofold, so no band's spins are split.", "Coordinates of k are in the reciprocal axes of the conventional cell."], "caution": "The crystal's structure or ground state is in some doubt; see the notes after the results.", "values": {"r²SCAN_gap_without_the_coupling_eV": 0.78, "r²SCAN_gap_with_the_coupling_eV": 0.77, "valence_top_at": "near k = (0, 0.09, 0)", "conduction_bottom_at": "near k = (0.38, 0, 0)", "valence_spin_splitting_meV": 0, "valence_spin_splitting_coefficient_α_eV_Å": 0, "conduction_spin_splitting_meV": 0, "conduction_spin_splitting_coefficient_α_eV_Å": 0}, "structure": {"cell": {"a": 10.403, "b": 4.109, "c": 19.617}, "sites": [["Rb", "4c", 0.2132, 0.25, 0.0407], ["Sn", "4c", 0.0197, 0.25, 0.6237], ["Sn", "4c", 0.3214, 0.25, 0.3485], ["Sn", "4c", 0.397, 0.25, 0.7411], ["As", "4c", 0.0254, 0.25, 0.877], ["As", "4c", 0.1222, 0.25, 0.4283], ["As", "4c", 0.2641, 0.25, 0.2184]], "relaxed_in": "r²SCAN+rVV10", "starting_structure": "a calculated one from the Materials Project"}, "ground_state": {"method": "r²SCAN+rVV10", "program": "dft", "energy_above_hull_meV_per_atom": 0, "magnetic_order": "none"}, "notes_on_the_results": {"notes": ["Without the coupling, neither edge is a threefold level that lies clear of the other bands, so no split-off energy is given.", "The remaining notes are on the crystal's structure and ground state.", "At its size, the gap in r²SCAN+rVV10 is typically 20 to 40% too narrow, by our tests, and can be under half the real one."]}, "run_times": {"this_property": ["r²SCAN single point (28 atoms, 12 k-points): 22 s on 4 vCPUs (Intel Xeon 6975P-C).", "r²SCAN single point (28 atoms, 48 k-points): 1.7 min on 4 vCPUs (Intel Xeon).", "r²SCAN single point with band energies (28 atoms, 36 k-points, bands at 54 k-points): 36 s on 16 vCPUs (AMD EPYC).", "r²SCAN single point with band energies, 2 runs (28 atoms, 36 k-points): 52 s (bands at 21 k-points) and 65 s (bands at 14 k-points) on 4 vCPUs (Intel Xeon 6975P-C).", "r²SCAN+SOC single point with band energies (28 atoms, 20 k-points, with a search for the band edges over many further k-points): 2.1 min on 16 vCPUs (Intel Xeon).", "Together these used 59 vCPU-minutes."]}}